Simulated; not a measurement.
{"formula": "Rb2Na3I5", "space_group": "C2/m", "property": "refractive index and optical absorption", "method": {"name": "r²SCAN+rVV10 by independent particles, moved to HSE06's gap, without excitons, local fields, phonons or spin–orbit coupling", "program": "dft", "known_error": "In our tests on 54 crystals with direct gaps over 1.2 eV, it missed the refractive index measured below the gap by 3% on average, while Abbe numbers were about a quarter too high, and absorption near the edge was often only half the measured."}, "notes": ["If p, d or f levels of I form a band edge, spin–orbit coupling mixes them, which can shrink the spread between polarisations.", "The onsets rest on HSE06's gap, which is too narrow in such halides, and leave out excitons, which lower a real edge and so take back part of that error. In our tests on five, that gap lay from 1.5 eV under the measured edge of absorption to 0.3 above it.", "The remaining notes are on the crystal's structure and ground state.", "The gap of a halide in r²SCAN+rVV10 is typically 25 to 35% too narrow, by our tests.", "With spin–orbit coupling a gap in r²SCAN+rVV10 is usually too narrow, so it needn't be nearer the real one than the gap without."], "caution": "Some of these results are doubtful; see the notes after them.", "structure": {"cell": {"a": 16.89, "b": 4.74, "c": 12.089, "beta": 125.18}, "sites": [["Rb", "4i", 0.1711, 0, 0.767], ["Na", "2a", 0, 0, 0], ["Na", "4i", 0.3862, 0, 0.6256], ["I", "2d", 0, 0.5, 0.5], ["I", "4i", 0.1942, 0, 0.3079], ["I", "4i", 0.4116, 0, 0.0832]], "relaxed_in": "r²SCAN+rVV10", "starting_structure": "a calculated one from the Alexandria database"}, "values": {"refractive_index_at_long_wavelengths": 1.77, "electronic_permittivity": 3.13, "refractive_index_at_589_nm": 1.81, "refractive_index_at_589_nm_by_polarisation": {"along b": 1.8, "at 14° from c": 1.81, "at 21° from a": 1.82}, "birefringence_at_long_wavelengths": 0.013, "birefringence_at_589_nm": 0.015, "abbe_number": 26, "onset_of_direct_absorption_at_1_per_μm_eV": 4.69, "onset_above_band_gap_eV": 0.12, "onset_of_direct_absorption_at_10_per_μm_eV": 5.59, "direct_absorption_at_589_nm_per_μm": 0, "efficiency_of_an_ideal_solar_cell_0.5_μm_thick_by_direct_absorption_percent": 0.0}, "ground_state": {"method": "r²SCAN+rVV10", "program": "dft", "energy_above_hull_meV_per_atom": 22, "magnetic_order": "none"}, "notes_on_the_results": {"notes": ["Every transition is moved up by 0.45 eV, which makes the least direct gap 4.57 eV, as in HSE06. That is also its band gap.", "The transition across r²SCAN+rVV10's least direct gap, at Γ, is allowed: its Kane energy 2|p|²/m is 2.44 eV, as a mean over polarisations.", "Some polarisation reaches 1 per μm at 4.59 eV, and at 4.78 eV all of them do, a spread of 0.19 eV. The first polarisation lies nearly perpendicular to the ab plane and the last at 10° from a, 86° apart.", "Up to 12 eV, the mean ε₂, smoothed by 0.1 eV, has a peak of 6.3 at 7.2 eV.", "Spin–orbit coupling, which is left out, narrows the least direct gap by 0.28 eV, and may move the onsets by as much."]}, "run_times": {"this_property": ["HSE06 single point with band energies (10 atoms, 24 k-points, bands at 4 k-points): 22 s on 16 vCPUs (Intel Xeon).", "r²SCAN+rVV10 single point with independent-particle optics (10 atoms, 48 k-points, 12-point k-mesh for the optics, 132 bands, k·p interpolation between the k-points): 1.7 min on 4 vCPUs (Intel Xeon).", "r²SCAN+rVV10 single point with independent-particle optics (10 atoms, 48 k-points, 1 k-point for the optics, 31 empty bands): 57 s on 4 vCPUs (Intel Xeon).", "Together these used 16 vCPU-minutes."]}}